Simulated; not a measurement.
{"formula": "K3Ag2O4", "space_group": "Cmcm", "property": "relaxed structure and formation energy", "method": {"name": "r²SCAN", "program": "dft", "known_error": "On oxides and halides in our tests, it missed measured formation enthalpies by 0.07 eV per atom and volumes by 1% on average. Its competing phases and elements may have used any of our builds. Put on one zero, their energies agreed within 0.13 meV per atom in nine of ten, but about one magnetic run in fifty ended in another state."}, "notes": ["A learned potential took the relaxation's first steps, and DFT finished it. No distortion of lower symmetry was looked for, except any that an order of spins or orbitals brings, so the crystal may be unstable against one.", "The hull is built from a list of measured and predicted phases of these elements, in the same method. Most of those were relaxed by a learned potential and then loosely by DFT, which in a few left the potential's cell as it was.", "In our tests the cohesive energies of 22 transition metals missed by 0.4 eV per atom on average, and a compound carries its elements' errors in proportion.", "A label such as K1 counts that element's sites, in the structure's order.", "The formation energy is relative to bcc K, fcc Ag and O₂ molecules.", "Our list of phases has no other structure of this formula, so none was compared.", "Its gap is called direct or indirect in the zone of the magnetic cell, which is twice as large as the crystal's primitive cell and folds its bands.", "r²SCAN can choose the wrong magnetic order, or give one to a crystal that really has none."], "caution": "Some of these results are doubtful; see the notes after them.", "values": {"formation_energy_eV_per_atom": -0.918, "energy_above_hull_meV_per_atom": 0, "cohesive_energy_eV_per_atom": 3.1, "band_gap_eV": 0.83, "gap_is_direct": false, "least_direct_gap_eV": 0.9, "density_g_per_cm3": 3.92, "volume_Å3_per_atom": 18.67, "magnetic_order": "antiferromagnetic", "kind_of_order_is_decided_in_this_method": true, "net_moment_μB_per_formula_unit": 0.0, "dimensions_of_bonding": 3, "is_polar": false, "nearest_neighbours_Å": {"Ag–O": 2.01, "K–O": 2.62}, "neighbours": {"K1": "4 O at 2.62 Å [KO₄, all to one side, with angles of 79, 84 and 135°]", "K2": "6 O (4 at 2.77 and 2 at 2.87 Å)", "Ag1": "4 O at 2.01 Å [AgO₄ square, angles 86 to 94°]", "Ag2": "4 O at 2.16 Å [AgO₄ square, angles 78 to 102°]", "O": "2 Ag at 2.01 and 2.16 Å (94° apart) and 4 K (1 at 2.62, 2 at 2.77 and 1 at 2.87 Å)"}, "shortest_distances_of_other_pairs_Å": {"Ag–Ag": 3.04, "K–K": 3.12, "K–Ag": 3.27}, "lowest_mixture_of_other_formulas": [{"formula": "K7Ag3O8", "space_group": "P1", "share_of_atoms": 0.5, "formation_energy_eV_per_atom": -1.012, "structure_is_by_analogy": true}, {"formula": "KAgO2", "space_group": "Pmmm", "share_of_atoms": 0.333, "formation_energy_eV_per_atom": -0.784, "structure_is_from": "the Materials Project"}, {"formula": "KAgO", "space_group": "I4/mmm", "share_of_atoms": 0.167, "formation_energy_eV_per_atom": -0.888, "structure_is_from": "the Materials Project"}], "energy_above_that_mixture_meV_per_atom": -3}, "structure": {"cell": {"a": 6.241, "b": 9.091, "c": 11.846}, "sites": [["K", "4c", 0, 0.3122, 0.25], ["K", "8f", 0, 0.3502, 0.5638], ["Ag", "4a", 0, 0, 0], ["Ag", "4c", 0, 0.9263, 0.25], ["O", "16h", 0.2183, 0.0781, 0.6088]], "relaxed_in": "r²SCAN", "before_relaxation": {"source": "a guess, made by putting other elements into another crystal's structure, and relaxing or resizing it with learned potentials", "space_group": "Cmcm", "cell": {"a": 6.204, "b": 9.153, "c": 11.78}, "sites": [["K", "4c", 0, 0.3072, 0.25], ["K", "8f", 0, 0.3494, 0.5658], ["Ag", "4a", 0, 0, 0], ["Ag", "4c", 0, 0.926, 0.25], ["O", "16h", 0.2226, 0.0778, 0.6091]]}}, "notes_on_the_results": {"notes": ["Through its 4 O, each Ag shares edges with 2 Ag. That count leaves out K.", "The relaxed crystal is itself among the listed phases, one built by analogy with a form of K₃Cu₂O₄.", "Without a U, the gap in r²SCAN of a compound with moments on an open d shell can be several times too narrow."]}, "run_times": {"relaxation_and_ground_state": ["The learned potential PET-MAD, first guess at the structure, which DFT may not use (18 atoms): 9 s on 4 vCPUs (AMD EPYC).", "r²SCAN single point, 5 runs (18 atoms): from 17 s (48 k-points, light settings) to 31 s (64 k-points, spin-polarised, light settings) on 4 vCPUs (Intel Xeon), summing to 1.9 min.", "r²SCAN single point, 11 runs (spin-polarised): from 15 s (36 atoms, 24 k-points, light settings) to 62 s (36 atoms, 72 k-points) on 16 vCPUs, summing to 5.8 min.", "r²SCAN relaxation (18 atoms, 64 k-points, spin-polarised, 7 steps): 34 s on 16 vCPUs (Intel Xeon).", "r²SCAN single point with band energies, 2 runs (36 atoms, 72 k-points, spin-polarised): 2.5 min (bands at 48 k-points) and 3.3 min (bands at 92 k-points) on 16 vCPUs (Intel Xeon).", "Together these used 3.4 vCPU-hours."]}}